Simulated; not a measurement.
{"formula": "KFeO2", "space_group": "Pbca", "property": "relaxed structure and formation energy", "method": {"name": "r²SCAN+U (U = 2.5 eV on Fe)", "program": "dft", "known_error": "On oxides and halides with a U in our tests, it missed measured formation enthalpies by 0.03 eV per atom and volumes by 1% on average. Its competing phases and elements may have used any of our builds. Put on one zero, their energies agreed within 0.13 meV per atom in nine of ten, but about one magnetic run in fifty ended in another state."}, "notes": ["The hull is built from a list of measured and predicted phases of these elements, in the same method. Most of those were relaxed by a learned potential and then loosely by DFT, which in a few left the potential's cell as it was.", "The energies of the metals with a U, and of O₂, F₂ and Cl₂, each have a shift that is fitted to measured formation enthalpies.", "A label such as K1 counts that element's sites, in the structure's order.", "The formation energy is relative to bcc K, Fe's fitted energy and O₂'s fitted energy.", "In our tests on oxides, the gap in r²SCAN with a U missed measured ones by 0.5 eV on average, and was about as often too wide as too narrow.", "r²SCAN+U can choose the wrong magnetic order, or give one to a crystal that really has none."], "structure": {"cell": {"a": 5.59, "b": 11.221, "c": 15.939}, "sites": [["K", "8c", 0.2037, 0.2336, 0.1831], ["K", "8c", 0.2411, 0.0141, 0.5603], ["Fe", "8c", 0.22, 0.2357, 0.4349], ["Fe", "8c", 0.265, 0.5091, 0.8104], ["O", "8c", 0.0567, 0.5219, 0.2136], ["O", "8c", 0.0689, 0.6974, 0.0127], ["O", "8c", 0.1441, 0.5922, 0.3982], ["O", "8c", 0.1734, 0.167, 0.8415]], "relaxed_in": "r²SCAN+U (U = 2.5 eV on Fe)", "before_relaxation": {"source": "a measured one from the Crystallography Open Database", "space_group": "Pbca", "cell": {"a": 5.577, "b": 11.227, "c": 15.89}, "sites": [["K", "8c", 0.184, 0.238, 0.18], ["K", "8c", 0.242, 0.008, 0.572], ["Fe", "8c", 0.215, 0.237, 0.435], ["Fe", "8c", 0.243, 0.506, 0.817], ["O", "8c", 0.068, 0.519, 0.216], ["O", "8c", 0.091, 0.711, 0.017], ["O", "8c", 0.157, 0.584, 0.404], ["O", "8c", 0.218, 0.169, 0.839]]}}, "values": {"formation_energy_eV_per_atom": -1.802, "energy_above_hull_meV_per_atom": 0, "band_gap_eV": 3.64, "gap_is_direct": true, "least_direct_gap_eV": 3.64, "density_g_per_cm3": 3.37, "volume_Å3_per_atom": 15.62, "magnetic_order": "antiferromagnetic", "kind_of_order_is_decided_in_this_method": true, "net_moment_μB_per_formula_unit": 0.0, "dimensions_of_bonding": 3, "is_polar": false, "nearest_neighbours_Å": {"Fe–O": 1.86, "K–O": 2.63}, "neighbours": {"K1": "8 O at 2.77 to 3.37 Å and 1 Fe at 3.29 Å [1 more O at 3.56 Å]", "K2": "6 O (5 at 2.63 to 2.93 and 1 at 3.35 Å), 1 Fe at 3.19 Å and 4 K at 3.33 to 3.49 Å [1 more O at 3.49 Å]", "Fe1 and Fe2": "4 O at 1.86 to 1.87 Å [FeO₄ tetrahedron, angles 107 to 114°]", "O1": "2 Fe at 1.87 Å (130° apart) and 4 K (2 at 2.68 to 2.77 and 2 at 3.24 to 3.37 Å)", "O2 and O3": "2 Fe at 1.87 Å (130 to 139° apart) and 3 K at 2.63 to 3.03 Å", "O4": "2 Fe at 1.86 and 1.87 Å (138° apart) and 4 K at 2.77 to 3.35 Å"}, "shortest_distances_of_other_pairs_Å": {"Fe–Fe": 3.39}, "lowest_mixture_of_other_formulas": [{"formula": "K2Fe4O7", "space_group": "P-31m", "share_of_atoms": 0.542, "formation_energy_eV_per_atom": -1.768, "structure_is_from": "the Materials Project"}, {"formula": "K4Fe2O5", "space_group": "P2_1/c", "share_of_atoms": 0.458, "formation_energy_eV_per_atom": -1.716, "structure_is_from": "the Materials Project"}], "energy_above_that_mixture_meV_per_atom": -57}, "measured": ["Measured at an unlisted temperature: a = 5.577 Å, b = 11.227 Å and c = 15.890 Å (Tomkowicz and Szytuła, Journal of Physics and Chemistry of Solids 38, 1117, 1977; COD 1530885). The relaxed volume is 0.5% larger. In the measured cell, the relaxed fractional coordinates put every atom within 0.26 Å of its measured place. One K atom's nearest neighbours in the measured crystal include O at 2.82 Å, and in the relaxed one those two lie 3.19 Å apart, while another O has come from 3.17 to 2.88 Å.", "The measured magnetic order is antiferromagnetic, with nearest Fe neighbours antiparallel, at 10 K, by neutron diffraction, on a powder (Sheptyakov et al., Journal of Physics: Condensed Matter, 2010).", "The measured ordered moment of its Fe atoms is 3.91 μB (quoted by Sheath et al., Inorganic Chemistry, 2024).", "The measured Néel temperature is about 1000 K, by neutron diffraction, on a powder (Sheptyakov et al., Journal of Physics: Condensed Matter, 2010).", "The measured direction of the moments is along the 11.2 Å axis, at 10 K, by neutron diffraction, on a powder (Sheptyakov et al., Journal of Physics: Condensed Matter, 2010).", "A real order can be non-collinear, or repeat over a longer distance than any of the few arrangements that are calculated.", "An ordered moment that is measured by neutrons includes the orbital part, and in an antiferromagnet is lowered by zero-point fluctuations of the spins, while a calculated one is the spin within a sphere.", "Measured: formation enthalpy -691 kJ/mol (298 K, thermochemical tables).", "Measured: formation enthalpy -691 kJ/mol, or -1.79 eV/atom (298 K, thermochemical tables).", "Measured: volume 15.55 Å³/atom (diffraction)."], "notes_on_the_results": {"notes": ["DFT reaches this structure both by itself and after a learned potential has taken the relaxation's first steps. No distortion of lower symmetry was looked for, except any that an order of spins or orbitals brings, so the crystal may be unstable against one.", "Through its 4 O, each Fe shares corners with 4 Fe (Fe–O–Fe 130 to 139°). That count leaves out K.", "Another structure of this formula, one built by analogy with a form of KCoO₂, in space group I-42d, lies 6 meV per atom above the crystal.", "The relaxed crystal is itself among the listed phases, one from the Materials Project, and the Materials Project or the COD lists a sample in its space group.", "Occupations of the d shells' natural orbitals, out of 1 for each spin, with U = 2.5 eV on Fe: Fe1, majority 0.99 × 5 and minority 0.23 × 2, 0.22, 0.14 × 2; Fe2, majority 0.99 × 5 and minority 0.23, 0.22 × 2, 0.14, 0.13.", "The band gap is direct, at the zone-boundary point k = (0.5, 0, 0). The conduction bands are as low at a point near k = (0.3, 0, 0), to within 0.01 eV. Here k is in the reciprocal axes of the conventional cell."]}, "run_times": {"relaxation_and_ground_state": ["The learned potential PET-OMat, first guess at the structure, which DFT may not use (64 atoms): 15 s on 4 vCPUs (AMD EPYC).", "r²SCAN+U single point, 90 runs (spin-polarised): from 11 s (64 atoms, 6 k-points, light settings) to 1.9 min (64 atoms, 48 k-points) on 16 vCPUs, summing to 41 min.", "r²SCAN+U single point (64 atoms, 6 k-points, light settings): 79 s on 4 vCPUs (AMD EPYC).", "r²SCAN+U relaxation, 3 runs (64 atoms, spin-polarised): from 65 s (8 k-points, 5 steps) to 1.8 min (8 k-points, 6 steps) on 16 vCPUs, summing to 4.3 min.", "r²SCAN+U single point with band energies, 3 runs (64 atoms, 48 k-points, spin-polarised): from 3.3 min (bands at 20 k-points) to 6.5 min (bands at 39 k-points) on 16 vCPUs, summing to 14 min.", "Together these used 16 vCPU-hours."]}}